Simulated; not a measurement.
{"formula": "Sb2S6O21", "space_group": "P-1", "property": "point defect", "of": {"defect": "Sb vacancy", "site": ["Sb", "2i", 0.211, 0.4079, 0.2856]}, "method": {"name": "r²SCAN+rVV10 supercell at one k-point, searched from several starting structures in PBEsol, corrected for its size, and set against HSE06's band edges", "program": "VASP 6.6.1, with our DFT code for the band edges and the permittivity, and pydefect 0.10.1 for the correction", "known_error": "This sort of defect wasn't checked systematically, but donors' levels deeper than 0.1 eV were 0.4 eV from measured ones on average, and anion vacancies' 0.6 eV; formation energies were 0.5 eV off for Schottky and Frenkel pairs, nearly all in halides, and a like calculation of neutral oxygen vacancies was 0.8 eV off."}, "notes": ["Charges from +1 to −3 were calculated, in a supercell of 116 atoms whose images lie 11.1 Å apart. There, at one mean-value k-point, away from Γ, VASP relaxed 47 defect structures with PBEsol, and then, with r²SCAN+rVV10, the best at each charge that the defect held. A relaxation stops, often at its first step in the second functional, once it is predicted to gain under 4 meV more in the first or 8 meV in the second, and that gain is counted. One that runs out of steps may have up to 50 meV left. The size correction (after Kumagai and Oba) uses a static permittivity of 7 to 22 by axis. Of two sites it is on the one that is lowest at a charge of −3, by 0.52 eV in PBEsol. Its other charges were started only there, and on another site its levels may differ.", "The remaining notes are on the crystal's structure and ground state.", "The gap in r²SCAN+rVV10 is typically 20 to 30% too narrow, by our tests.", "With spin–orbit coupling a gap in r²SCAN+rVV10 is usually too narrow, so it needn't be nearer the real one than the gap without."], "caution": "Some of these results are doubtful; see the notes after them.", "values": {"stable_charges": null, "transition_levels": null, "formation_energy_with_fermi_level_at_valence_band_top_eV": null, "formation_energy_with_fermi_level_in_mid_gap_eV": null}, "structure": {"cell": {"a": 6.625, "b": 9.602, "c": 12.172, "alpha": 87.78, "beta": 83.79, "gamma": 83.77}, "sites": [["Sb", "2i", 0.211, 0.4079, 0.2856], ["Sb", "2i", 0.2356, 0.0819, 0.7436], ["S", "2i", 0.0878, 0.3231, 0.9243], ["S", "2i", 0.1097, 0.7005, 0.4563], ["S", "2i", 0.2863, 0.0247, 0.2078], ["S", "2i", 0.3464, 0.4357, 0.7556], ["S", "2i", 0.4301, 0.8091, 0.9096], ["S", "2i", 0.4722, 0.7721, 0.5469], ["O", "2i", 0.0026, 0.2937, 0.4357], ["O", "2i", 0.0548, 0.3405, 0.0404], ["O", "2i", 0.0667, 0.6255, 0.1454], ["O", "2i", 0.0818, 0.8239, 0.3876], ["O", "2i", 0.0891, 0.5694, 0.4009], ["O", "2i", 0.1129, 0.9655, 0.176], ["O", "2i", 0.1753, 0.1752, 0.8983], ["O", "2i", 0.2331, 0.5619, 0.7216], ["O", "2i", 0.2485, 0.1334, 0.2879], ["O", "2i", 0.272, 0.8993, 0.8556], ["O", "2i", 0.287, 0.4109, 0.8865], ["O", "2i", 0.299, 0.311, 0.7024], ["O", "2i", 0.3269, 0.8427, 0.6272], ["O", "2i", 0.3511, 0.6753, 0.4738], ["O", "2i", 0.3797, 0.7828, 0.0238], ["O", "2i", 0.3799, 0.092, 0.0929], ["O", "2i", 0.4093, 0.1442, 0.5287], ["O", "2i", 0.4009, 0.3499, 0.4057], ["O", "2i", 0.4305, 0.562, 0.2495], ["O", "2i", 0.448, 0.9139, 0.2375], ["O", "2i", 0.4889, 0.311, 0.1562]], "relaxed_in": "r²SCAN+rVV10", "starting_structure": "a measured one from the Crystallography Open Database"}, "ground_state": {"method": "r²SCAN+rVV10", "program": "our DFT code", "energy_above_hull_meV_per_atom": 0, "magnetic_order": "none"}, "notes_on_the_results": {"notes": ["The band edges are HSE06's, by our DFT code, 6.0 eV apart. Aligned by the mean electrostatic potential, HSE06's valence-band top lies 0.66 eV below r²SCAN+rVV10's, and its conduction-band bottom 0.37 eV above r²SCAN+rVV10's, whose gap is 4.95 eV with the supercell's settings. These values leave out spin–orbit coupling, which narrows the ground state's gap by 0.16 eV. Unless it is said below, a deep level stays put while those edges move, so its depth changes by that edge's shift.", "The defect's levels aren't settled, since at a charge of +1, 0 and −1 the whole cell rearranged. Started from the same rearrangement, the perfect supercell gains nothing that matters in PBEsol, so the rearrangement is the defect's own, and reaches too far for this cell.", "The study goes on without counting those runs of the defect, so none of the numbers below is settled. As the Fermi level rises through the gap, the defect's charge goes from 0 to −1, then −2, then −3. (0/−1) isn't settled: at a charge of 0, a state that holds its hole may be missing. (−1/−2) isn't settled: at a charge of −1, a state that holds its hole may be missing. (−2/−3) lies 2.46 eV above the valence-band top and 3.51 eV below the conduction-band bottom: its hole traps itself on a pair of O that were 2.44 Å apart. That comes from the closed shell's own orbital, counted from the band edge, which avoids the self-interaction that spreads such a carrier. This level moves with that edge, so HSE06's shift is no part of its depth. It isn't known whether the defect can turn positive.", "At a charge of −3, its 5 nearest O (at first 2.05 to 2.46 Å away) move by up to 0.4 Å outwards. At a charge of −2 the defect has the trapped hole. It is shared by two O, which close from 2.44 to 2.29 Å and hold 60% and 28% of its orbital. Another bond of 1.79 Å, between one O and one S, shortens by 0.17 Å.", "Formation energy, not settled: −0.54 eV with the Fermi level in mid-gap (5.52 eV or less at the valence-band top and −9.50 eV at the conduction-band bottom), under the conditions of growth that favour the defect most, with a chemical potential, counted from the element at 0 K, of −3.74 eV for Sb, in equilibrium with O₂ gas at 1000 K and 1 bar and solid SO₃ from the Materials Project. Under the conditions that favour it least, it costs 1.04 eV more. Where the energy is below zero, the defect would form until it had moved the Fermi level.", "At a charge of −2 the defect can capture an electron from the conduction-band bottom, which frees 3.51 eV. Its luminescence isn't settled, since its levels aren't, so these numbers are only for information. The atoms then move, by 5.3 amu^½ Å in mass-weighted distance, and give 1.63 eV to phonons, so the emission peaks at 1.88 eV. Of that relaxation, 0.49 eV is the correction for the cell's size, mostly for the ions' polarisation beyond it. The motion and its forces are only those within the cell. By the forces that set off that motion, the phonons' mean energy is 84 meV, and so the Huang–Rhys factor is 19. That makes the band 0.87 eV wide at half its height in the cold, and 0.91 eV at 300 K. The two states' parabolas cross 0.54 eV up, which is the classical barrier to capture without light. Any error in HSE06's gap passes into these energies.", "At a charge of +1, 0 and −1 at least one starting structure didn't settle, or rearranged the whole cell, and is left out. At a charge of −1 or above, the vacancy's holes can bond the anions around it in many ways. So further starting structures brought those anions together, or moved one towards the empty site. The most promising new structures, if any, were also relaxed in r²SCAN+rVV10, and count where it finds them clearly lower. A still lower one isn't ruled out.", "These further numbers aren't settled. States at a charge of +1, 0 and −1 aren't counted, since the whole cell rearranged. If they are counted, then by r²SCAN+rVV10's own states, at +1, 0, −1, −2 and −3, without the trapped one, the metastable (0/−1) lies 0.98 eV above the valence-band top, (+1/−1) lies 1.12 eV above the valence-band top, (−1/−3) lies 1.78 eV above the valence-band top, the metastable (−1/−2) lies 2.08 eV above the valence-band top and the uncounted state at a charge of 0 misses being stable by 0.15 eV.", "The remaining notes are on the crystal's structure and ground state.", "The ground state's band edges weren't searched for again with spin–orbit coupling, so its gap with that may be too wide."]}, "run_times": {"this_property": ["Our DFT code, r²SCAN single point, 2 runs (58 atoms): 12 s (12 k-points) and 37 s (60 k-points) on 16 vCPUs (AMD EPYC).", "Our DFT code, r²SCAN single point with band energies, 3 runs (58 atoms): from 29 s (30 k-points, bands at 4 k-points) to 54 s (12 k-points, bands at 87 k-points) on 16 vCPUs (AMD EPYC), summing to 2.1 min.", "Our DFT code, HSE06 single point with band energies (58 atoms, 8 k-points, bands at 4 k-points): 6.4 min on 32 vCPUs (AMD EPYC).", "Our DFT code, r²SCAN DFPT Γ-point phonons, permittivity and Born charges with their ground state (58 atoms, 12 k-points, further k-points of its own for the field's response): 4.3 min on 16 vCPUs (AMD EPYC).", "pydefect, finite-size charge corrections, 57 runs: 2 to 7 s each on 4 vCPUs, summing to 2.8 min.", "Its runs, timed or not, include those on the perfect crystal, and any on an element, but not those behind its hull of competing phases."]}}